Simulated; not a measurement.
{"material": "amorphous SiO₂/largely crystalline HfO₂ with an oxide layer of 75% Lu and 25% Pm", "family": "dipole layers between amorphous silica and largely crystalline hafnia", "design": {"dopant": "Pm", "codopant": "Lu", "share": 75}, "added_cations_1e14_per_cm2": {"Lu": 5.44, "Pm": 1.81}, "method": "Learned potentials made this structure. NEP89 quenched the two films, and PET-MAD relaxed them, and then, with every mass set to 25 u, melted the middle of the stack at 5000 K, held it at 3200 K for 4.5 ps, cooled it to 1400 K in 9 ps and then to 100 K, and relaxed it. r²SCAN in our DFT code at 500 eV (PAW, Γ point, dipole correction) then relaxed it for up to 12 steps, towards 0.12 eV/Å. Atoms tagged 0 stayed where the potentials put them, and those tagged 2 moved as one body. The undoped stacks' and crystalline oxides' values were calculated beforehand in our DFT code, with the same PAW files. A threshold shift is the vacuum step of a blank, which is the same stack with a layer of HfO₂, less this stack's. The learned potential is poor for open 4f shells, so it melted La in place of Pm, and only the DFT relaxation tells the two apart. There Pm is trivalent, with its 4f electrons held in the core, so their levels are left out of the gap.", "check_against_measurements": "This method missed its check: for six elements, differences between mean shifts were 0.32 V off, where 0.25 was allowed and predicting no change gives 0.44. That supports a large change's direction, and not its size. The other quantities are unchecked. No measured shift was compared for Lu. No measured shift was compared for Pm.", "limits": "There is no silicon channel, gate metal or fixed charge, and the layer was put at the interface by hand. The potentials have no explicit long-range electrostatics. PET-MAD's energies favour large dipoles more than r²SCAN's do, so it probably exaggerates differences between layers. The slab's free faces can set its gap. The melt's height is fixed by an assumed volume for each oxide, which the added thickness mostly repeats.", "note": "This is one small glass. Its step scatters from glass to glass by 0.6 to 1.2 V, depending on the layer, so only the mean of many is a prediction. A state's shares are as our DFT code divides it among the atoms, and another division would give other shares.", "caution": "Some of these results are doubtful; see the notes after them.", "zero_of_the_shifts": "The blank only adds HfO₂ to HfO₂, which should shift nothing, yet its vacuum step lies 0.26 ± 0.05 V from that of the stack with no layer, for an unknown cause. So the zero of these shifts is unsure by about that much, and those from the blank were mostly more negative than the measured ones.", "threshold_shift_of_all_cells_V": {"mean": -0.288, "standard_error": 0.068, "cells": 128, "mean_from_the_stack_with_no_layer": -0.024}, "r2SCAN": {"vacuum_step_hafnia_less_silica_eV": -0.341, "slab_gap_eV": 4.185, "highest_filled_state_shares": {"Si": 0.0, "O": 0.91, "Hf": 0.04, "Lu": 0.04, "Pm": 0.0}, "lowest_empty_state_shares": {"Si": 0.13, "O": 0.63, "Hf": 0.01, "Lu": 0.02, "Pm": 0.22}, "threshold_shift_V": -1.139, "largest_force_left_eV_per_angstrom": 0.148, "dopants": {"Lu": {"effective_coordination_number": 4.72, "oxygen_bond_angstrom": 2.187, "share_of_its_oxygens_on_Si": 0.5, "share_of_its_oxygens_on_Hf": 0.54}, "Pm": {"effective_coordination_number": 5.1, "oxygen_bond_angstrom": 2.319, "share_of_its_oxygens_on_Si": 0.33, "share_of_its_oxygens_on_Hf": 0.67}}, "Si_O_Si_bridges": 41, "oxygens_on_one_Si": 14, "O_O_bonds": 0}, "structure_from_the_learned_potentials": {"cell_angstrom": [10.5, 10.5, 29.0], "elements": "Si O Si O O O O O O Si O O Si O O O Si O O O Si O O O Si O O O O O Si O Si Si Si Si Si Si O O O O O Si Si O O O Si O O Si O Si Si O O Si O Si O O O O Si O O O O O Si O O Hf O O O O O O O O Hf Hf O Hf O O Hf O O O O O O O O O Hf Hf Hf Hf Hf Hf Hf O Hf O O O O O Hf Hf Hf Hf O O O Hf O O O Hf O O O Hf O O O O O Hf Hf O O O O Hf O Hf O O O O Lu O O Lu Lu Pm Lu O O O Pm O O O O Lu Lu O", "tags": "00101001100001000111111100000101000011100011011011010110011001000110111021122122111211212121211222121211122111121121221122221122221212211212122111111111111111111111", "positions_angstrom": [[4.132, 8.754, 5.82], [2.688, 8.373, 5.119], [1.256, 0.1, 11.558], [7.721, 10.191, 6.182], [5.039, 5.092, 12.497], [3.812, 10.216, 6.428], [1.936, 1.716, 5.939], [10.4, 4.4, 15.562], [5.451, 5.384, 9.93], [5.612, 3.394, 6.532], [0.353, 2.418, 8.029], [10.269, 0.332, 6.535], [8.254, 7.881, 8.356], [9.492, 2.789, 10.214], [8.756, 3.938, 7.791], [3.432, 5.638, 8.239], [9.342, 2.672, 8.622], [4.21, 0.759, 10.61], [10.424, 0.866, 11.999], [3.639, 3.232, 9.819], [5.774, 6.07, 11.386], [7.384, 6.019, 11.763], [2.064, 1.375, 16.313], [1.624, 6.549, 10.109], [0.407, 1.832, 6.49], [3.043, 1.366, 8.208], [9.001, 9.326, 8.339], [4.945, 4.82, 6.109], [0.233, 7.231, 5.44], [1.052, 9.007, 11.221], [9.237, 6.753, 5.878], [3.6, 8.03, 9.353], [8.638, 3.799, 6.164], [2.546, 6.866, 8.864], [3.883, 5.871, 6.684], [1.753, 7.31, 5.966], [0.877, 7.345, 11.357], [3.048, 0.051, 16.433], [5.892, 3.136, 11.001], [9.83, 2.774, 5.663], [2.514, 5.866, 5.788], [5.71, 3.415, 8.136], [0.311, 3.519, 12.534], [3.984, 0.868, 12.312], [7.04, 8.724, 5.962], [10.362, 5.007, 19.652], [2.542, 0.182, 12.594], [8.46, 1.379, 8.144], [5.18, 3.791, 9.651], [1.726, 1.118, 10.336], [4.424, 7.41, 6.708], [8.363, 7.276, 11.371], [5.634, 8.903, 5.158], [5.23, 3.442, 12.49], [9.827, 2.448, 11.848], [9.16, 6.843, 7.501], [8.917, 5.226, 5.451], [3.102, 1.693, 9.758], [7.684, 7.714, 9.87], [3.354, 1.25, 6.64], [6.888, 8.104, 7.484], [9.844, 6.934, 10.925], [7.098, 3.296, 5.867], [4.581, 2.198, 6.128], [8.854, 0.055, 7.294], [5.988, 3.25, 13.896], [5.466, 10.398, 18.316], [1.863, 7.658, 7.585], [8.216, 1.788, 15.615], [8.396, 2.28, 12.533], [8.282, 8.516, 14.164], [8.114, 7.74, 5.216], [9.135, 1.522, 23.827], [9.324, 3.305, 19.768], [5.28, 8.305, 19.692], [6.326, 1.52, 23.877], [9.136, 5.025, 23.825], [7.917, 10.355, 18.203], [1.396, 3.271, 22.066], [3.892, 8.521, 23.828], [2.801, 8.563, 20.252], [7.921, 4.932, 20.236], [3.432, 6.65, 15.944], [10.43, 10.269, 23.454], [7.553, 4.716, 16.115], [4.006, 3.355, 19.702], [3.886, 1.527, 23.823], [5.215, 1.655, 20.084], [7.764, 1.522, 22.354], [2.681, 1.484, 20.16], [3.927, 6.77, 21.868], [5.061, 5.319, 16.482], [9.142, 8.523, 23.828], [2.62, 9.076, 15.923], [5.331, 2.967, 17.836], [3.883, 5.025, 23.829], [6.325, 5.02, 23.879], [3.921, 3.278, 21.868], [6.484, 4.897, 17.893], [5.18, 6.771, 23.454], [6.616, 8.658, 18.245], [2.515, 5.023, 22.352], [6.59, 1.507, 18.648], [9.02, 6.614, 19.65], [3.83, 6.786, 19.766], [6.646, 3.272, 22.065], [10.433, 6.772, 23.45], [2.892, 4.631, 15.254], [7.413, 6.696, 18.313], [7.967, 1.507, 20.197], [0.243, 10.2, 18.231], [9.172, 3.27, 21.871], [8.984, 3.333, 16.38], [1.373, 1.448, 18.476], [7.763, 5.022, 22.354], [4.051, 10.215, 19.771], [9.175, 10.27, 21.87], [1.077, 5.022, 23.876], [10.411, 2.925, 17.897], [9.307, 10.379, 19.662], [1.076, 1.52, 23.881], [6.332, 8.523, 23.88], [6.65, 10.271, 22.062], [5.176, 3.272, 23.452], [10.242, 7.182, 18.141], [7.32, 9.807, 14.418], [6.651, 6.773, 22.068], [5.183, 10.27, 23.452], [1.4, 10.272, 22.066], [3.926, 10.268, 21.871], [8.324, 8.549, 20.116], [9.176, 6.773, 21.868], [3.049, 6.683, 17.952], [2.519, 8.523, 22.354], [2.512, 1.522, 22.355], [5.129, 5.111, 19.425], [2.746, 5.016, 20.251], [1.402, 6.773, 22.06], [1.425, 6.693, 15.778], [10.426, 3.27, 23.454], [10.491, 1.573, 20.015], [7.768, 8.522, 22.355], [1.083, 8.52, 23.877], [2.94, 0.0, 18.096], [4.543, 7.158, 14.402], [7.335, 7.273, 14.533], [1.105, 4.954, 13.951], [9.647, 8.632, 14.977], [4.427, 0.577, 15.747], [6.188, 5.588, 14.642], [3.767, 2.928, 16.239], [1.108, 5.179, 17.689], [7.224, 1.384, 13.887], [5.248, 0.175, 12.975], [1.244, 6.709, 12.75], [2.699, 3.205, 18.119], [5.313, 9.048, 9.886], [5.347, 7.594, 11.491], [5.539, 8.242, 16.697], [8.406, 8.432, 12.477], [7.872, 3.263, 18.24], [0.476, 8.479, 16.551], [5.315, 9.118, 14.794], [3.898, 2.489, 12.591]]}, "structure_after_r2SCAN": {"cell_angstrom": [10.5, 10.5, 29.0], "elements": "Si O Si O O O O O O Si O O Si O O O Si O O O Si O O O Si O O O O O Si O Si Si Si Si Si Si O O O O O Si Si O O O Si O O Si O Si Si O O Si O Si O O O O Si O O O O O Si O O Hf O O O O O O O O Hf Hf O Hf O O Hf O O O O O O O O O Hf Hf Hf Hf Hf Hf Hf O Hf O O O O O Hf Hf Hf Hf O O O Hf O O O Hf O O O Hf O O O O O Hf Hf O O O O Hf O Hf O O O O Lu O O Lu Lu Pm Lu O O O Pm O O O O Lu Lu O", "tags": "00101001100001000111111100000101000011100011011011010110011001000110111021122122111211212121211222121211122111121121221122221122221212211212122111111111111111111111", "positions_angstrom": [[4.132, 8.754, 5.82], [2.688, 8.373, 5.119], [1.155, -0.11, 11.48], [7.721, 10.191, 6.182], [5.208, 4.675, 12.514], [3.812, 10.216, 6.428], [1.936, 1.716, 5.939], [10.181, 3.993, 15.602], [5.313, 5.202, 9.998], [5.612, 3.394, 6.532], [0.353, 2.418, 8.029], [10.269, 0.332, 6.535], [8.254, 7.881, 8.356], [9.43, 2.714, 10.209], [8.756, 3.938, 7.791], [3.432, 5.638, 8.239], [9.342, 2.672, 8.622], [4.111, 0.544, 10.532], [10.309, 0.617, 11.903], [3.568, 3.094, 9.884], [5.799, 5.78, 11.434], [7.435, 5.721, 11.499], [1.744, 0.836, 16.061], [1.604, 6.407, 10.05], [0.407, 1.832, 6.49], [3.043, 1.366, 8.208], [9.001, 9.326, 8.339], [4.945, 4.82, 6.109], [0.233, 7.231, 5.44], [0.989, 8.801, 11.161], [9.237, 6.753, 5.878], [3.587, 7.987, 9.438], [8.638, 3.799, 6.164], [2.546, 6.866, 8.864], [3.883, 5.871, 6.684], [1.753, 7.31, 5.966], [0.77, 7.143, 11.258], [2.774, -0.434, 16.149], [5.892, 2.835, 10.857], [9.83, 2.774, 5.663], [2.514, 5.866, 5.788], [5.71, 3.415, 8.136], [-0.185, 3.2, 12.654], [3.886, 0.561, 12.211], [7.04, 8.724, 5.962], [9.997, 4.369, 19.43], [2.42, -0.017, 12.546], [8.46, 1.379, 8.144], [5.106, 3.636, 9.64], [1.647, 0.946, 10.289], [4.424, 7.41, 6.708], [8.304, 7.068, 11.242], [5.634, 8.903, 5.158], [5.362, 3.031, 12.4], [9.542, 2.11, 11.778], [9.16, 6.843, 7.501], [8.917, 5.226, 5.451], [3.028, 1.555, 9.759], [7.584, 7.709, 9.845], [3.354, 1.25, 6.64], [6.888, 8.104, 7.484], [9.764, 6.84, 10.666], [7.098, 3.296, 5.867], [4.581, 2.198, 6.128], [8.854, 0.055, 7.294], [6.105, 2.725, 13.788], [5.128, 9.719, 18.098], [1.863, 7.658, 7.585], [8.424, 1.183, 15.188], [8.063, 1.624, 12.161], [8.071, 7.974, 14.113], [8.114, 7.74, 5.216], [8.752, 0.859, 23.566], [9.015, 2.631, 19.526], [4.947, 7.629, 19.433], [5.943, 0.856, 23.616], [8.753, 4.361, 23.563], [7.594, 9.711, 17.94], [1.013, 2.608, 21.804], [3.508, 7.857, 23.567], [2.447, 7.905, 19.986], [7.52, 4.246, 19.879], [3.24, 5.975, 15.779], [10.047, 9.606, 23.192], [7.334, 4.063, 16.062], [3.666, 2.71, 19.473], [3.503, 0.864, 23.562], [4.856, 0.972, 19.879], [7.38, 0.858, 22.093], [2.323, 0.829, 19.893], [3.544, 6.107, 21.607], [4.803, 4.642, 16.382], [8.759, 7.859, 23.566], [2.498, 8.593, 15.548], [5.038, 2.328, 17.68], [3.5, 4.361, 23.567], [5.942, 4.357, 23.617], [3.538, 2.614, 21.607], [6.276, 4.173, 17.843], [4.797, 6.108, 23.192], [6.304, 8.008, 18.003], [2.132, 4.359, 22.091], [6.233, 0.823, 18.464], [8.693, 5.984, 19.386], [3.53, 6.121, 19.538], [6.263, 2.608, 21.803], [10.05, 6.108, 23.188], [2.633, 4.091, 15.02], [7.099, 6.065, 18.065], [7.625, 0.824, 19.973], [-0.054, 9.576, 18.014], [8.789, 2.607, 21.609], [8.822, 2.728, 16.189], [1.05, 0.828, 18.234], [7.38, 4.358, 22.092], [3.685, 9.536, 19.514], [8.792, 9.606, 21.608], [0.693, 4.358, 23.614], [10.18, 2.34, 17.714], [8.967, 9.724, 19.413], [0.693, 0.857, 23.62], [5.949, 7.859, 23.618], [6.266, 9.607, 21.8], [4.792, 2.608, 23.19], [9.976, 6.586, 17.97], [6.944, 9.136, 14.385], [6.268, 6.109, 21.806], [4.8, 9.606, 23.191], [1.016, 9.608, 21.804], [3.543, 9.605, 21.609], [7.963, 7.903, 19.858], [8.793, 6.109, 21.606], [2.717, 6.054, 17.751], [2.135, 7.859, 22.092], [2.129, 0.858, 22.093], [4.8, 4.455, 19.251], [2.378, 4.361, 19.986], [1.019, 6.11, 21.798], [1.217, 6.16, 15.613], [10.043, 2.607, 23.193], [10.146, 0.913, 19.773], [7.384, 7.858, 22.094], [0.7, 7.856, 23.615], [2.623, -0.612, 17.798], [4.354, 6.526, 14.258], [7.411, 6.535, 14.318], [0.779, 4.665, 13.92], [9.403, 8.218, 14.951], [4.164, 0.16, 15.512], [6.074, 5.039, 14.643], [3.504, 2.425, 16.045], [0.84, 4.608, 17.582], [7.13, 0.733, 13.723], [5.089, -0.388, 12.67], [0.974, 6.423, 12.643], [2.394, 2.633, 17.879], [5.286, 8.865, 10.278], [5.36, 7.274, 11.72], [5.242, 7.587, 16.442], [8.303, 8.126, 12.44], [7.609, 2.465, 17.985], [0.297, 7.918, 16.427], [4.861, 8.559, 14.586], [3.975, 2.145, 12.573]]}, "notes_on_the_results": {"known_limit": "Where our DFT code holds a lanthanide's 4f shell in the core, it uses pslibrary's PAW files with an added f projector. That projector was set by agreement with VASP, so a repeat in VASP isn't wholly independent. "}, "run_times": ["melt and quench of 2 cells with the learned potential PET-MAD, 64 runs (164 atoms): 2,552 to 5,030 s each on 4 vCPUs (AMD EPYC, Intel Xeon).", "r²SCAN relaxation in our DFT code, 128 runs (164 atoms): 147 to 1,136 s each on 16 vCPUs (AMD EPYC, Intel Xeon).", "HSE06 single point in our DFT code, 4 runs (164 atoms): 464 to 1,301 s each on 16 vCPUs (AMD EPYC, Intel Xeon)."]}